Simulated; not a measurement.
{"formula": "SrRuIrP2", "space_group": "I-4m2", "property": "Mössbauer parameters", "of": {"nucleus": "99Ru"}, "method": {"name": "r²SCAN", "program": "dft", "known_error": "In our tests its isomer shifts missed 11 measured ones by 0.06 mm/s on average, of a range of 1.9."}, "notes": ["The parameters are for atoms at rest. Velocities are for the γ ray of 89.4 keV. The coupling is eQVzz, for the excited level's tabulated quadrupole moment Q of +231 mb (Stone, IAEA, INDC(NDS)-0833, 2021).", "The isomer shift is against Ru metal, from the density at the nucleus by a straight line that is fitted to the measured shifts of 11 sites. Four of those are complex ions, which we calculated in salts of our own choice. We haven't compared this nucleus's calculated couplings with measured ones.", "Spin–orbit coupling is left out, which can move the gradients at and beside Ir. In our tests it moved some heavy elements' by next to nothing, and Bi's in Bi₂Se₃ by over half."], "structure": {"cell": {"a": 3.987, "c": 11.756}, "sites": [["Sr", "2a", 0, 0, 0], ["Ru", "2c", 0, 0.5, 0.25], ["Ir", "2d", 0, 0.5, 0.75], ["P", "4e", 0, 0, 0.3528]], "relaxed_in": "r²SCAN", "starting_structure": "a calculated one from the Alexandria database"}, "values": {"sites": {"Ru": {"isomer_shift_mm_per_s": -0.45, "quadrupole_coupling_mm_per_s": 0.09, "Vzz_1e21_V_per_m2": 1.14, "asymmetry": 0, "Vzz_axis": "along c"}}}, "ground_state": {"method": "r²SCAN", "program": "dft", "energy_above_hull_meV_per_atom": 17, "magnetic_order": "none"}, "notes_on_the_results": {"notes": ["By Löwdin's projections, Ru's d orbitals hold 7.51 electrons, and dxy + dx²−y² − (dxz + dyz)/2 − dz² is −0.29, with z along the axis of Vzz. These counts move charge from anions to cations, so they compare only between sites with like neighbours, and to about 0.03 electron. A positive imbalance makes Vzz more positive, but uneven p orbitals, which aren't counted, often outweigh it."]}, "run_times": {"this_property": ["r²SCAN single point with electric field gradients, 2 runs (5 atoms): 22 s (2,048 k-points) and 38 s (4,608 k-points) on 4 vCPUs (AMD EPYC).", "r²SCAN single point (5 atoms, 972 k-points): 18 s on 4 vCPUs (AMD EPYC).", "Together these used 5.2 vCPU-minutes."]}}